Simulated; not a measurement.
{"formula": "Sc4ZnSnO", "space_group": "Cmcm", "property": "electric field gradients and quadrupole couplings", "method": {"name": "r²SCAN", "program": "dft", "known_error": "In our tests on 74 crystals, 83 quadrupole couplings of various elements lay typically 10% from the measured ones, and within 25% four times in five, though small ones can be far off."}, "notes": ["The gradients are for atoms at rest. Vzz is the tensor's principal value of largest size. A coupling is the size of eQVzz/h, for the isotope's tabulated quadrupole moment Q (Stone, IAEA, INDC(NDS)-0833, 2021). A site's number counts its element's sites in the structure's order.", "Spin–orbit coupling is left out, which can move the gradients at and beside Sn. In our tests it moved some heavy elements' by next to nothing, and Bi's in Bi₂Se₃ by over half."], "caution": "Some of these results are doubtful; see the notes after them.", "values": {"sites": {"Sc1": {"Vzz_1e21_V_per_m2": 1.6, "asymmetry": 0.19, "Vzz_axis": "along b (along its bonds to O and Zn)", "isotope": "45Sc", "quadrupole_coupling_size_MHz": 8.51, "highest_NQR_line_MHz": 1.82}, "Sc2": {"Vzz_1e21_V_per_m2": 0.58, "asymmetry": 0.49, "Vzz_axis": "along c", "isotope": "45Sc", "quadrupole_coupling_size_MHz": 3.07, "highest_NQR_line_MHz": 0.641}, "Sc3": {"Vzz_1e21_V_per_m2": -3.12, "asymmetry": 0.64, "Vzz_axis": "towards a neighbouring O", "isotope": "45Sc", "quadrupole_coupling_size_MHz": 16.6, "highest_NQR_line_MHz": 3.4}, "Zn": {"Vzz_1e21_V_per_m2": -0.25, "asymmetry": 0.08, "isotope": "67Zn", "quadrupole_coupling_size_MHz": 0.727, "highest_NQR_line_MHz": 0.218}, "Sn": {"Vzz_1e21_V_per_m2": -4.25, "asymmetry": 0.04}, "O": {"Vzz_1e21_V_per_m2": 3.23, "asymmetry": 0.01, "isotope": "17O", "quadrupole_coupling_size_MHz": 2.0, "highest_NQR_line_MHz": 0.6}}}, "structure": {"cell": {"a": 6.022, "b": 14.915, "c": 6.036}, "sites": [["Sc", "4c", 0, 0.0756, 0.25], ["Sc", "4c", 0, 0.4094, 0.25], ["Sc", "8d", 0.25, 0.25, 0], ["Zn", "4c", 0, 0.8821, 0.25], ["Sn", "4c", 0, 0.6059, 0.25], ["O", "4c", 0, 0.2523, 0.25]], "relaxed_in": "r²SCAN", "starting_structure": "a calculated one from the Alexandria database"}, "ground_state": {"method": "r²SCAN", "program": "dft", "energy_above_hull_meV_per_atom": 96, "magnetic_order": "none"}, "notes_on_the_results": {"notes": ["At Zn, Sn and O, a coarser mesh of k-points may change the gradient by up to a quarter, or by 0.04 × 10²¹ V/m² where it is small."]}, "run_times": {"this_property": ["r²SCAN single point with electric field gradients, 2 runs (14 atoms): 9 s (320 k-points) and 20 s (864 k-points) on 16 vCPUs (AMD EPYC)."]}}